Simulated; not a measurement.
{"series": "Selective deposition: Hf(NMe₂)₄ [tetrakis(dimethylamido)hafnium] on each surface", "what_changes": "the surface", "about": "These values are gathered from the members' own records, and the series may have further members that aren't given here. A pair of members is compared in the methods that have both. The methods disagree on it if two put it in opposite orders, each by more than any stated margin, and it's otherwise too close to tell if one is within that margin. Signs are counted likewise. A percentage is null where the mean size is within the margin. Agreement between methods doesn't show that they're right.", "quantities": [{"quantity": "the whole molecule's adsorption energy, in eV", "methods_and_checks": ["Plane-wave PAW DFT on slabs in the DFT code. Learned potentials proposed the structures, r²SCAN+rVV10 converged them, and any other method is a single point on those. Energies have no zero-point terms. The fastest of the searched reactions is taken for each member, by transition-state theory at 250 °C and 10 Pa, so its sort can change along the series. No rate can exceed the gas's collisions with a site. A star marks what is bound to the surface, and an amorphous face is one small patch, whose sites may not be typical. A product can fall back until its by-product leaves, or until a further step uses it up, which is assumed to take a second. An H atom that splits off an arriving molecule on a metal is assumed not to return. This method's transition states missed our check against measurements: r²SCAN+rVV10 put 18 of 19, mostly of small molecules on silicon and metals, lower against the gas than experiments do, and was off by 0.38 eV on average (76% of their mean size, or 3.7 decades in a rate at 250 °C), and rev-vdW-DF2 by 0.30 eV (59%). A second check judged r²SCAN+rVV10's mean errors by pass marks that we fixed beforehand. Its measurements are mostly of small molecules, and its desorptions mostly of weakly bound ones, near 200 K. The 55 free-energy barriers to desorption from metals were 22% off, mostly too high, which passes, but is no better than guessing one value for all (rev-vdW-DF2 was 30% off, mostly too low, and misses). Without Au and Ag r²SCAN+rVV10's error is 32%, which would miss. The 31 on bare oxides and graphite were 18% off, which passes (rev-vdW-DF2 was 29% off, and misses). The 20 prefactors of desorption were 1.5 decades off, mostly too high, which only just passes, but is no better than guessing one value for all. The 16 free-energy barriers to a first reaction on metals were 26% off, mostly too low, which misses (rev-vdW-DF2 was 26% off, mostly too low, and misses). The 14 free-energy barriers to a layer's decomposition on metals were 51% off, mostly too high, which misses, and is no better than guessing one value for all (rev-vdW-DF2 was 50% off, and misses). The worst was four times too high, in a perfect layer that left its fragments no free site, and 3 more layers gave no value. The 10 chances that a precursor reacts at a collision were 4.2 decades off, too high in 8, which misses, and is no better than guessing one value for all (rev-vdW-DF2 was 4.0 decades off, too high in 8, and misses). About half of those references are our estimates from the dose that saturates a face, whereas the calculation is for its best site. The 12 chances that H₂ or CH₄ reacts at a collision with a metal were 1.6 decades off, too high in 12, which passes (rev-vdW-DF2 was 1.0 decades off, too high in 10, and passes). The 43 full layers' densities were 27% off, which misses. On metals the outcome was right for 42 of 43 molecules that react on heating, and 18 of 27 that leave whole, which misses. Another 5 of its slowest cases hadn't ended. No rate was checked for a precursor of Mo, Ru or Hf, on a native oxide, or for any precursor on a layer. These are calculated steps on ideal slabs, and no forecast of whether or where a film grows, even where the methods agree. A rule that we built on such steps called 22 of 50 published cases of selective deposition rightly (44%), where always saying “no selectivity” gets 25."], "members": [{"member": "AlN(0001), with NH₂ on three in four of the top Al atoms and NH₃ on the rest", "r²SCAN+rVV10": -0.78, "rev-vdW-DF2": -0.64, "optB88-vdW": -0.98, "HSE06-D3(BJ)": -0.8}, {"member": "GaN(0001), with OH on three in four of the top Ga atoms and H₂O on the rest", "note": "The search for poses also met a reacted state (Hf(NMe₂)₄ → HfC₈H₂₄N₄(H₂)*, with what it took from the face in brackets) at about -3.1 eV in r²SCAN+rVV10, below the bound molecule and every product on the surface that is given. No path to it is given, so the molecule may be held more firmly than these values and rates suggest.", "r²SCAN+rVV10": -1.1, "rev-vdW-DF2": -0.78, "optB88-vdW": -1.16, "HSE06-D3(BJ)": -1.0}, {"member": "Ge(100)-(2×1), with one H on each dimer atom", "note": "Our H-terminated Ge(100) is taken to keep all its H, but a dimer's loss of H₂ costs only 1.3 eV on average in r²SCAN+rVV10. So a hot face has some bare dimers, whose reactions are left out, and can outweigh those that are given.", "r²SCAN+rVV10": -0.7, "rev-vdW-DF2": -0.6, "optB88-vdW": -0.85, "HSE06-D3(BJ)": -0.85, "ωB97M-V": -0.81}, {"member": "Mo(110), with half a layer of O in threefold hollows (2×1)", "note": "The bound molecule has a bond far longer than in the gas (Hf–N, by 20%), so it's only loosely called whole.", "r²SCAN+rVV10": -3.36, "rev-vdW-DF2": -2.77, "optB88-vdW": -3.05}, {"member": "Ru(0001), with a full layer of H in fcc hollows", "note": "A ligand's leaving with one of the face's H wasn't among the sorts that were searched, and its top might be lower.", "r²SCAN+rVV10": -1.17, "rev-vdW-DF2": -0.92, "optB88-vdW": -1.19}, {"member": "Ru(0001), with a quarter layer of O in hcp hollows (2×2)", "note": "The bound molecule comes within 2.5 Å of its periodic image, so its energy includes that contact.", "r²SCAN+rVV10": -3.22, "optB88-vdW": -2.86}, {"member": "Si₀.₅Ge₀.₅(100), with OH on each dimer's Si and H on its Ge, on alternate sides of the row", "r²SCAN+rVV10": -1.14, "rev-vdW-DF2": -0.9, "optB88-vdW": -1.18, "HSE06-D3(BJ)": -1.15, "ωB97M-V": -1.21}, {"member": "Si₀.₅Ge₀.₅(100)-(2×1), with one H on each dimer atom", "note": "Our H-terminated SiGe(100) is taken to keep all its H, but a dimer's loss of H₂ costs only 1.7 eV on average in r²SCAN+rVV10. So a hot face has some bare dimers, whose reactions are left out, and can outweigh those that are given.", "r²SCAN+rVV10": -0.69, "rev-vdW-DF2": -0.63, "optB88-vdW": -0.87, "HSE06-D3(BJ)": -0.83, "ωB97M-V": -0.81}, {"member": "TiN(111), with a full layer of F in the places of the next N", "r²SCAN+rVV10": -0.71, "rev-vdW-DF2": -0.55, "optB88-vdW": -0.93}, {"member": "TiN(111), with a full layer of NH in the places of the next N", "r²SCAN+rVV10": -0.94, "rev-vdW-DF2": -0.78, "optB88-vdW": -1.11}, {"member": "TiN(111), with a full layer of O in the places of the next N, and H on one O in three", "note": "The search for poses also met a reacted state (Hf(NMe₂)₄ → HfC₈H₂₄N₄(H₂)*, with what it took from the face in brackets) at about -3.7 eV in r²SCAN+rVV10, below the bound molecule and every product on the surface that is given. No path to it is given, so the molecule may be held more firmly than these values and rates suggest. Our oxidised TiN ends in a closed, ordered layer, in which each O is bonded to three Ti, with no terminal OH or open Ti. In r²SCAN+rVV10 at 250 °C, eight inhibitors reacted 3 to 26 decades more slowly on it than on our amorphous TiO₂, so a real, disordered oxide on TiN may be far more reactive.", "r²SCAN+rVV10": -0.66, "rev-vdW-DF2": -0.55, "optB88-vdW": -0.79}, {"member": "W(110), with half a layer of O in threefold hollows (2×1)", "note": "The bound molecule has a bond far longer than in the gas (Hf–N, by 21%), so it's only loosely called whole.", "r²SCAN+rVV10": -3.06, "rev-vdW-DF2": -2.46, "optB88-vdW": -2.71}, {"member": "aminated monoclinic HfO₂(001), with 3.8 bridging NH₂ and 3.8 bridging OH per nm²", "note": "The bound molecule comes within 2.5 Å of its periodic image, so its energy includes that contact.", "r²SCAN+rVV10": -1.55, "rev-vdW-DF2": -0.96, "optB88-vdW": -1.37, "HSE06-D3(BJ)": -1.67, "ωB97M-V": -1.86}, {"member": "amorphous HfO₂ with 6.7 F per nm²", "r²SCAN+rVV10": -2.92, "rev-vdW-DF2": -2.3, "optB88-vdW": -2.75, "HSE06-D3(BJ)": -2.93, "ωB97M-V": -3.04}, {"member": "amorphous MoO₃ with 4.1 OH per nm² (a model of molybdenum's native oxide)", "note": "In r²SCAN+rVV10 both the bound molecule and the face have gained spin, so an electron has probably moved between them, and the binding includes that. D3's coefficients for Mo switch near these structures, by a step of about 0.17 eV for each such atom, so HSE06-D3(BJ)'s values are less sure.", "r²SCAN+rVV10": -2.2, "rev-vdW-DF2": -1.82, "optB88-vdW": -2.25, "HSE06-D3(BJ)": -2.16}, {"member": "amorphous Si₂N₂O with 1.7 NH₂, 3.4 OH and 3.4 NH per nm²", "note": "The bound molecule comes within 2.9 Å of its periodic image, so its energy includes that contact. The bound molecule has a bond far longer than in the gas (Hf–N, by 21%), so it's only loosely called whole.", "r²SCAN+rVV10": -1.54, "rev-vdW-DF2": -1.11, "optB88-vdW": -1.45, "HSE06-D3(BJ)": -1.5, "ωB97M-V": -1.7}, {"member": "amorphous Si₃N₄ with 4.3 F and 4.3 NH per nm²", "r²SCAN+rVV10": -1.39, "rev-vdW-DF2": -1.18, "optB88-vdW": -1.49, "HSE06-D3(BJ)": -1.5, "ωB97M-V": -1.54}, {"member": "amorphous Si₃N₄ with 4.3 NH₂ and 4.3 NH per nm²", "note": "The bound molecule has a bond far longer than in the gas (Hf–N, by 20%), so it's only loosely called whole.", "r²SCAN+rVV10": -1.25, "rev-vdW-DF2": -0.98, "optB88-vdW": -1.29, "HSE06-D3(BJ)": -1.34, "ωB97M-V": -1.46}, {"member": "amorphous Ta₂O₅ with 4.7 OH per nm²", "r²SCAN+rVV10": -2.21, "rev-vdW-DF2": -1.83, "optB88-vdW": -2.18, "HSE06-D3(BJ)": -2.17, "ωB97M-V": -2.3}, {"member": "amorphous WO₃ with 4.1 OH per nm² (a model of tungsten's native oxide)", "note": "D3's coefficients for W switch near these structures, by a step of about 0.13 eV for each such atom, so HSE06-D3(BJ)'s values are less sure.", "r²SCAN+rVV10": -1.95, "rev-vdW-DF2": -1.63, "optB88-vdW": -2.04, "HSE06-D3(BJ)": -1.67}, {"member": "bare C54-TiSi₂(001)", "r²SCAN+rVV10": -3.48, "rev-vdW-DF2": -3.19}, {"member": "bare CoSi₂(111), ending in a Si–Co–Si trilayer", "r²SCAN+rVV10": -3.89, "rev-vdW-DF2": -3.15, "optB88-vdW": -3.08}, {"member": "bare Ir(111)", "r²SCAN+rVV10": -4.11, "rev-vdW-DF2": -3.38, "optB88-vdW": -3.51}, {"member": "bare Mo(110)", "r²SCAN+rVV10": -3.72, "rev-vdW-DF2": -3.24, "optB88-vdW": -3.25}, {"member": "bare NiAl(110)", "note": "The bound molecule comes within 2.1 Å of its periodic image, so its energy includes that contact.", "r²SCAN+rVV10": -2.44, "rev-vdW-DF2": -2.14, "optB88-vdW": -2.37}, {"member": "bare Pt(111)", "r²SCAN+rVV10": -4.27, "rev-vdW-DF2": -3.48, "optB88-vdW": -3.66}, {"member": "bare Rh(111)", "note": "The bound molecule comes within 2.8 Å of its periodic image, so its energy includes that contact.", "r²SCAN+rVV10": -4.06, "rev-vdW-DF2": -3.28}, {"member": "bare Ru(0001)", "note": "The bound molecule comes within 2.8 Å of its periodic image, so its energy includes that contact.", "r²SCAN+rVV10": -4.0, "rev-vdW-DF2": -3.24, "optB88-vdW": -3.21}, {"member": "bare Ru(10-10)", "note": "The bound molecule comes within 2.4 Å of its periodic image, so its energy includes that contact.", "r²SCAN+rVV10": -4.63, "rev-vdW-DF2": -4.11, "optB88-vdW": -4.13}, {"member": "bare RuO₂(110)", "r²SCAN+rVV10": -4.79, "rev-vdW-DF2": -4.06, "optB88-vdW": -4.43}, {"member": "bare Ta(110)", "r²SCAN+rVV10": -3.52, "rev-vdW-DF2": -2.86, "optB88-vdW": -2.91}, {"member": "bare TiC(100)", "r²SCAN+rVV10": -2.66, "rev-vdW-DF2": -2.31, "optB88-vdW": -2.54}, {"member": "bare TiN(100)", "r²SCAN+rVV10": -3.03, "rev-vdW-DF2": -2.52, "optB88-vdW": -2.81}, {"member": "bare W(110)", "r²SCAN+rVV10": -4.02, "rev-vdW-DF2": -3.41, "optB88-vdW": -3.36}, {"member": "bare WC(0001), ending in W", "r²SCAN+rVV10": -3.99, "rev-vdW-DF2": -3.59, "optB88-vdW": -3.6}, {"member": "bare cubic TaN(100), distorted", "note": "The face has rearranged under the bound molecule, in that 2 of its Ta–N bonds parted. The binding includes that, and no barrier to it was searched for. Our TaN(100) has only three planes, which may be too few. ", "r²SCAN+rVV10": -4.35, "rev-vdW-DF2": -3.4, "optB88-vdW": -3.75}, {"member": "bare tetragonal W₂N(001), of the β-Mo₂N type", "r²SCAN+rVV10": -4.87, "rev-vdW-DF2": -4.08, "optB88-vdW": -4.13}, {"member": "bare β-Mo₂N(001)", "r²SCAN+rVV10": -4.12, "rev-vdW-DF2": -3.51, "optB88-vdW": -3.63}, {"member": "chlorinated monoclinic HfO₂(-111), with 2.3 terminal Cl and 6.9 bridging Cl per nm²", "r²SCAN+rVV10": -0.73, "rev-vdW-DF2": -0.64, "optB88-vdW": -0.94, "HSE06-D3(BJ)": -0.92}, {"member": "hydroxylated monoclinic ZrO₂(-111), with 4.5 bridging OH per nm²", "note": "The face has rearranged under the bound molecule, in that 1 of its Zr–O bonds parted. The binding includes that, and no barrier to it was searched for.", "r²SCAN+rVV10": -2.99, "rev-vdW-DF2": -2.35, "optB88-vdW": -2.74, "HSE06-D3(BJ)": -3.18, "ωB97M-V": -3.26}, {"member": "methylated amorphous SiO₂ (a model of SiOCH), with 2.8 Si–CH₃ and 1.4 OH per nm²", "r²SCAN+rVV10": -1.24, "rev-vdW-DF2": -1.01, "optB88-vdW": -1.37, "ωB97M-V": -1.37}, {"member": "β-Si₃N₄(0001) with 6.0 Cl and 6.0 NH per nm²", "r²SCAN+rVV10": -0.61, "rev-vdW-DF2": -0.52, "optB88-vdW": -0.79, "HSE06-D3(BJ)": -0.69, "ωB97M-V": -0.69}, {"member": "β-Si₃N₄(0001) with 6.0 OH and 6.0 NH per nm²", "rev-vdW-DF2": -0.86, "optB88-vdW": -1.18, "HSE06-D3(BJ)": -1.03, "ωB97M-V": -1.05}, {"member": "β-Si₃N₄(0001) with 6.0 Si–H and 6.0 NH per nm²", "r²SCAN+rVV10": -0.84, "optB88-vdW": -0.96, "HSE06-D3(BJ)": -0.99}]}, {"quantity": "the energy of the fastest reaction's top, from the reactants, in eV"}, {"quantity": "the fastest reaction's barrier from the bound molecule, in eV"}, {"quantity": "the fastest reaction's effective free-energy barrier G at 250 °C and 10 Pa, in eV, such that its rate for a site is (kT/h) exp(−G/kT)"}]}